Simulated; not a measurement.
{"film": "amorphous In–Ga–Zn oxide (In:Ga:Zn = 3:1:2)", "defect": "one added H", "method": "Plane-wave PAW DFT in VASP 6.6.1, with the potentials In_d, Ga_d_GW, Zn, O and H, at 450 eV, in a periodic amorphous cell of about 72 metal atoms, made self-consistent at the one k-point (¼, ¼, ¼). Each run begins with a rough one in PBEsol, which in a charged cell gives a BRMIX warning, as it starts from neutral atoms. Every run is a single point at a structure that r²SCAN relaxed in our DFT code, in a cell that a learned potential had quenched. A defect's structure is a minimum from a search about one site. It needn't be the lowest there, nor its charge the stable one. The cell has one defect for about 100 O, and a uniform background cancels any charge. Its O are matched to the perfect film's by the least movement, which also names any vacant site, and a distance from the defect is from the nearest of that site and its H. r²SCAN and LAK are meta-GGAs, and HSE06 is a screened hybrid. A shift is a core electron's binding energy, as XPS sees it, less its element's mean in the perfect cell. An initial-state shift has no hole, and is that of the depth of r²SCAN's 1s level, for the metals too. A shift with the hole comes from the cost in total energy of taking an electron from one atom's O 1s, In 3d, Ga 2p or Zn 2p shell and out of the cell, while the valence electrons relax, without spin, and the atoms and the other core electrons are held. That cost less the 1s level's depth is set against its mean over eight O, or two atoms of that metal, drawn at random from the perfect cell, and the difference is added to the initial-state shift. A defect's cell is aligned with the perfect one on the levels of the half of the atoms that lie furthest from the defect. The atoms described are any hydroxyl's O, the nearest metal to any H on metal and, where electrons are trapped, the nearby metal or pair of metals whose spheres gain most s electrons in r²SCAN. Beside an H, those must also match the metals that hold the electrons in our DFT code. If that leaves no O or no metal, the most changed one is added, which is that within 4 Å whose 1s level the defect moves most, up or down. In, Ga and Zn count as bonded to O within 2.65, 2.35 and 2.5 Å, and to H within 2.45, 2.2 and 2.25, and H to O within 1.3.", "film's_making": "The film is modelled by 7 cubic, periodic and stoichiometric cells of 168 atoms, with no surface and no hydrogen of their own. A learned potential cooled each from a melt, at 10 K/ps from 1,900 to 700 K, at no pressure. 1 more of this film's cells was dropped for beginning to crystallise. r²SCAN relaxed the cells to zero pressure, though a cube keeps a shear stress of about 1 GPa, and aged them: it put a vacancy (neutral, and +2) or a proton at each O, or a hydride beside each metal atom, relaxed, undid that and relaxed again, and kept any form that was over 0.04 eV lower with no O–O or metal–metal bond. A wider search can still find lower ones. A sputtered or ALD film isn't made so, and its structure may differ.", "known_errors": "An initial-state shift can have the wrong sign beside a defect: in our first 450 or so defects, r²SCAN's hole added 0.4 to 1.0 eV at a hydroxyl, and took 0.3 to 1.0 eV from a metal with trapped electrons, 0.2 ± 0.1 from a hydride's metal and 0.1 ± 0.2 from an O beside a vacancy. Beside a charged defect that was alone, with no free carriers, the shifts would be roughly 0.2 eV higher for each positive charge and lower for each negative one, which can be 100% of them, and that isn't added. The few drawn atoms leave the zero of the shifts with a hole unsure by about 0.04 eV, or 8% of a shift of 0.5 eV. In five defects' cells, a cutoff of 600 eV or four k-points moved r²SCAN's shifts by at most 0.01 eV, or 2% of their mean size. Between gases, such shifts were within about 5% of those of PySCF with all electrons, though each metal had only two or three gases. No larger cell was tried, and no second code has repeated a film.", "lab_check": "Against hydroxyls' measured O 1s shifts in eight crystalline hydroxides and oxyhydroxides, r²SCAN's were 14% (0.16 eV) off on average, mostly too small, which passes our bar of 25%. LAK's and HSE06's were 12% off. In amorphous InGaZnO₄, ZnGa₂O₄ and ZnAl₂O₄, seven separations of O 1s from a metal's line, less the same in that metal's own oxide, were 92% (0.23 eV) off in r²SCAN, which misses that bar, though the sources themselves scatter by 0.1 to 0.3 eV. The shifts of metal–metal bonds in GaSe and InSe had the right sign and were 33% too small, but are too few for a test. No shift at a vacancy or a hydride was checked.", "series": "XPS shifts: added H atoms in amorphous In–Ga–Zn oxide (In:Ga:Zn = 3:1:2)", "cell": {"name": "cell 7, site 103", "atoms_with_no_defect": "In36 Ga12 Zn24 O96", "side_Å": 12.89, "film's_density_g/cm³": 6.19}, "charge": "+1", "hydrogen_is": "a hydroxyl", "atoms_within_4_Å_of_the_defect_or_described_below,_by_their_numbers_in_this_cell,_xyz_in_Å": "H 168: 0.00 0.00 0.00; O 81: -0.21 -0.29 -0.90; O 118: 1.46 1.26 0.82; Zn 50: 1.73 -0.67 -1.15; O 113: -0.34 -0.60 2.38; O 73: 1.69 -1.77 0.49; Ga 46: -1.99 -0.12 1.57; In 15: -0.14 2.53 0.57; O 144: -2.66 -0.98 0.09; O 122: -1.88 1.69 1.31; In 27: -1.42 -2.17 -1.29; In 14: -1.01 0.82 -2.64; Zn 51: 1.00 0.83 2.67; O 107: -0.46 2.64 -1.58; O 132: 2.72 0.92 -1.65; In 24: 0.38 -2.66 1.99; O 103: -0.90 -3.33 0.37; O 165: -1.22 -1.22 -3.11; O 124: 1.91 -1.64 -2.88; In 0: 3.31 1.97 0.15", "atoms": [{"line": "O 1s of atom 81", "is": "a hydroxyl's O", "neighbours_(and_how_many_O_each_metal_has)": "Zn at 2.00 Å (4 O), In at 2.21 Å (5 O), In at 2.27 Å (6 O); H at 0.971 Å", "from_the_defect_Å": 0.97, "in_the_perfect_film": "Zn at 1.94 Å (4 O), In at 2.16 Å (6 O), In at 2.33 Å (6 O), In at 2.34 Å (5 O)", "moved_from_there_Å": 0.36, "initial-state_shift_in_r²SCAN_eV": 0.88, "of_which_the_change_from_the_perfect_film_eV": 1.26, "shift_with_the_hole_eV": {"r²SCAN": 1.67, "LAK": 1.82, "HSE06": 1.68}}, {"line": "In 3d of atom 14", "is": "the most changed metal within 4 Å", "neighbours": "O at 2.07, 2.09, 2.11, 2.18 and 2.21 Å; nearest metal In at 3.17 Å", "from_the_defect_Å": 2.94, "in_the_perfect_film": "O at 2.08, 2.10, 2.14, 2.16, 2.21 and 2.54 Å; nearest metal In at 3.27 Å", "moved_from_there_Å": 0.2, "initial-state_shift_in_r²SCAN_eV": 0.0, "of_which_the_change_from_the_perfect_film_eV": 0.35, "shift_with_the_hole_eV": {"r²SCAN": 0.04, "LAK": 0.04, "HSE06": 0.05}}], "other_atoms_within_4_Å": {"columns": "the atom (and its neighbours), its distance from the defect in Å, its initial-state shift in r²SCAN, and the change in that from the perfect film, in eV", "rows": ["O 118 (In2Zn) 2.10 -0.19 0.24", "Zn 50 (4 O) 2.18 -0.10 0.27", "O 113 (In2GaZn) 2.48 0.33 0.06", "O 73 (InGaZn) 2.50 -0.31 -0.02", "Ga 46 (4 O) 2.54 0.10 0.08", "In 15 (5 O) 2.60 0.02 0.18", "O 144 (InGa2) 2.84 0.19 0.06", "O 122 (InGaZn) 2.85 0.29 0.15", "In 27 (6 O) 2.90 -0.07 -0.17", "Zn 51 (4 O) 2.97 0.28 0.31", "O 107 (In4) 3.11 0.07 0.16", "O 132 (In3Zn, was In2Zn) 3.31 -0.13 0.29", "In 24 (6 O) 3.35 0.10 0.04", "O 103 (In4) 3.47 -0.21 -0.05", "O 165 (In3, was In3Zn) 3.56 -0.22 -0.07", "O 124 (InZn3) 3.82 0.02 0.12", "In 0 (6 O) 3.86 -0.14 0.12"]}, "initial-state_shifts_in_r²SCAN_of_the_cell's_95_O_other_than_a_hydroxyl's": {"mean_change_from_the_perfect_film_of_the_10_within_4_Å_eV": 0.09, "greatest_eV": {"here": 0.98, "at_the_same_sites_in_the_perfect_film": 0.93}, "number_over_+0.8_eV": {"here": 2, "at_the_same_sites_in_the_perfect_film": 1}}, "rough_addition_to_the_shifts_beside_the_defect_if_it_were_alone,_with_no_background_or_free_carriers,_as_a_point_charge_in_the_film's_calculated_static_permittivity_eV": 0.19, "mean_seconds_for_one_hole_on_16_vCPUs,_with_the_last_two_starting_from_r²SCAN's_orbitals": {"the start in PBEsol": 210, "r²SCAN": 347, "LAK": 512, "HSE06": 1999}, "run_times": ["r²SCAN ground state, with core levels and field gradients, in VASP, 2 runs (168 to 169 atoms): 625 to 721 s each on 16 vCPUs (AMD EPYC).", "single points with a core hole in r²SCAN, then LAK, then HSE06, in VASP, 2 runs (169 atoms): 2,388 to 3,749 s each on 16 vCPUs (AMD EPYC, Intel Xeon).", "LAK ground state, with core levels and field gradients, in VASP (169 atoms): 563 s on 16 vCPUs (AMD EPYC).", "HSE06 ground state, with core levels and field gradients, in VASP (169 atoms): 2,982 s on 16 vCPUs (AMD EPYC)."]}